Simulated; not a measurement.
{"formula": "Y8Rh5C12", "space_group": "C2/m", "property": "orbital make-up of the electronic states", "method": {"name": "r²SCAN, with Löwdin's projections of the states", "program": "our DFT code", "known_error": "In our tests on 61 crystals, our DFT code and VASP agreed within 0.05 eV on a centre and 1 point on a share nine times in ten, but another choice of orbitals often changes a share by 10 to 60% of itself, and typically moves a centre by 0.1 eV, or by 0.3 for an early metal's d and 0.7 for a metal's p."}, "notes": ["Our DFT code projects the states on free atoms' orbitals, made orthogonal by Löwdin's method, and our own script averages over energy, so counts and shares are approximate.", "A shell's centre is the mean energy of the middle 80% of its filled states, over all its element's atoms, and its marks are the means around their 10% and 90% points. Its count includes its share of the bonds, so a formally empty shell has one too.", "Energies are from the Fermi level, and states are counted down to −12 eV, or −17 for Y 4d and C 2p. A shell may have gaps between its marks, so its centre is a mean and needn't be a level. Weight in a distant band can pull a mark far out, and the centre too.", "Densities of states are of both spins, and are converged to about 5%, except beside narrow peaks and in dips. Those at the Fermi level are averaged over about 0.1 eV, so beside a steep edge they take in its tail.", "The rest of the states lies in shells that aren't named, such as most elements' outer s, or in no orbital, as between the atoms. Most metals' empty p shells aren't projected on, so their neighbours' counts and shares take in part of that weight.", "The d shell of Y is wide enough to take in part of the neighbours' states, so its weight in the filled states and at the Fermi level can be too high."], "structure": {"cell": {"a": 27.878, "b": 3.559, "c": 7.392, "beta": 93.52}, "sites": [["Y", "4i", 0.2937, 0, 0.8809], ["Y", "4i", 0.3004, 0, 0.391], ["Y", "4i", 0.4122, 0, 0.1713], ["Y", "4i", 0.4536, 0, 0.7057], ["Rh", "2a", 0, 0, 0], ["Rh", "4i", 0.1091, 0, 0.4876], ["Rh", "4i", 0.117, 0, 0.1262], ["C", "4i", 0.0231, 0, 0.7557], ["C", "4i", 0.0482, 0, 0.6143], ["C", "4i", 0.1591, 0, 0.8833], ["C", "4i", 0.168, 0, 0.3466], ["C", "4i", 0.2069, 0, 0.8704], ["C", "4i", 0.2158, 0, 0.3673]], "relaxed_in": "r²SCAN", "starting_structure": "a calculated one from the Materials Project"}, "values": {"filled_shells": {"Y 4d": {"electrons_per_atom": 1.9, "centre_eV": -3.44, "lower_mark_eV": -9.1, "upper_mark_eV": -0.6}, "Rh 4d": {"electrons_per_atom": 8.2, "centre_eV": -2.64, "lower_mark_eV": -5.4, "upper_mark_eV": -1.2}, "C 2p": {"electrons_per_atom": 3.2, "centre_eV": -5.2, "lower_mark_eV": -10.2, "upper_mark_eV": -1.9}}, "states_at_the_fermi_level_per_eV_per_atom": 0.2, "mean_states_per_eV_per_atom_in_ranges_from_the_fermi_level": {"−1.5 to 0 eV": 0.35, "−0.3 to 0 eV": 0.24, "0 to 0.3 eV": 0.25, "0 to 1.5 eV": 0.35}, "shares_at_the_fermi_level_percent": {"Y 4d": 37, "C 2p": 27, "Rh 4d": 23, "the rest": 13}, "states_at_the_fermi_level_per_eV_per_atom_of_its_element": {"Y 4d": 0.24, "Rh 4d": 0.23, "C 2p": 0.11}}, "ground_state": {"method": "r²SCAN", "program": "our DFT code", "energy_above_hull_meV_per_atom": 0, "magnetic_order": "none"}, "notes_on_the_results": {"notes": ["Within 1.5 eV of the Fermi level the density of states, per eV and atom and averaged over about 0.1 eV, is highest (0.71) at the lower end of that range. Within 1.5 eV of the Fermi level it is lowest (0.20) at the Fermi level."]}, "run_times": {"this_property": ["Our DFT code, r²SCAN single point with density of states (25 atoms, 500 k-points, 3,249-point k-mesh for the density of states): 9.1 min on 16 vCPUs (Intel Xeon)."]}}